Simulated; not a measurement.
{"material": "amorphous Al₅₃Ge₃₆Sr₁₁ oxide", "family": "silicate glasses and oxynitrides", "design": {"base": "Al", "second": "Sr", "second_percent": 11, "third": "Ge", "third_percent": 36, "fourth": null, "fourth_percent": 0, "nitrogen": 0}, "nominal_atomic_percent": {"Al": 20.19, "Ge": 13.71, "O": 61.9, "Sr": 4.19}, "method": "One cell of this glass, which learned potentials quenched from the melt and DFT then relaxed. One cell's values scatter about the glass's. Springs kept the hot anions from pairing. So fast a quench leaves more disorder than a real glass has, and the composition may really crystallise or unmix. VASP then calculated the cells in r²SCAN+rVV10 at one k-point, without spin. A cell counts as relaxed if no force is over 0.15 eV/Å. A learned potential proposes how the ions follow a strain or a field, and directions in which it slides are pinned. That can leave one cell's modulus a fifth too high. The moduli are Voigt's averages, an upper bound. Neighbours are counted within 1.32 times the cation's usual distance to its three nearest anions, and their means are over the cations. The mean bond length averages each kind of bond's median. The formation energy is from the elements' crystals and molecules, whose runs had their own cutoff and k-meshes, with no correction. The electrons' responses are plain r²SCAN's. The spectrum is of independent electrons on a finer mesh, with the empty bands raised by HSE06's shift. Tauc's line is fitted where α is 30,000 to 200,000 per cm, and no gap is given where it ends well below the cells' lowest transitions. The index is at 633 nm, from ε∞ in a finite field, with that spectrum's dispersion.", "check_against_measurements": {"summary": "Against measurements on dense films and bulk glasses of oxides and oxynitrides, this method's mean error, and its root-mean-square error in a change, were: density 1% low and 5% (45 cases); Young's modulus 18% low and 21% (29 cases); index 1% high and 3% (34 cases); dielectric constant κ 3% low and 37% (76 cases); Tauc gap 13% low and 23% (31 cases, and 1 with no value). Over amorphous materials of all sorts, they were 1% high and 2% for 50 bond lengths, and 1% high and 13% for 53 coordination numbers. No formation energy or thermal conductivity was compared.", "properties": {"density": {"bar": "met", "least_change_taken_as_resolved": "12%"}, "Young's modulus": {"bar": "missed, with an error in a change of 21% (23% among films), against a bar of 11% and 64% for predicting no change", "least_change_taken_as_resolved": "26%"}, "refractive index": {"bar": "missed, with an error in a change of 4.1% among films, against a bar of 3.5% and 19% for predicting no change", "least_change_taken_as_resolved": "7%"}, "dielectric constant κ": {"bar": "missed, with an error in a change of 37% (45% among films), against a bar of 15% and 90% for predicting no change", "least_change_taken_as_resolved": "45%"}, "Tauc gap": {"bar": "missed, with an error in a change of 23%, against a bar of 9% and 39% for predicting no change", "least_change_taken_as_resolved": "26%"}, "mean bond length": {"bar": "missed, with an error in a change of 2.7% among films, against a bar of 2% and 22% for predicting no change", "least_change_taken_as_resolved": "4%"}, "mean coordination number": {"bar": "missed, with an error in a change of 13% (15% among films), against a bar of 10% and 69% for predicting no change", "least_change_taken_as_resolved": "17%"}}}, "atoms_in_the_cell": {"Al": 20, "Ge": 14, "O": 62, "Sr": 4}, "density_g_per_cm3": 3.785, "youngs_modulus_gpa": 95.335, "mean_coordination": 4.737, "mean_bond_length_angstrom": 1.949, "formation_energy_ev_per_atom": -2.633, "static_dielectric_constant": 9.782, "refractive_index": 1.697, "tauc_gap_ev": 4.841, "bulk_modulus_gpa": 62.767, "shear_modulus_gpa": 38.23, "electronic_dielectric_constant": 2.827, "hse06_gap_between_levels_at_gamma_ev": 4.541, "failures": [], "structure_from_the_learned_potential": {"cubic_cell_side_angstrom": 10.853, "positions_angstrom": {"Al": [[7.669, 6.903, 3.823], [2.957, 3.626, 6.54], [6.428, 0.632, 4.383], [6.222, 2.885, 9.798], [4.57, 10.213, 6.309], [0.482, 4.838, 10.685], [10.268, 1.195, 7.667], [9.799, 6.624, 9.447], [1.428, 6.178, 7.803], [8.985, 3.955, 8.913], [0.657, 9.12, 7.744], [8.22, 0.461, 0.327], [2.507, 0.382, 0.931], [3.609, 10.274, 3.634], [7.312, 8.79, 5.782], [1.88, 8.542, 1.508], [10.61, 1.268, 2.368], [10.224, 9.16, 0.401], [4.517, 7.477, 4.996], [0.321, 2.886, 5.139]], "Ge": [[4.275, 7.297, 0.147], [3.832, 7.763, 7.862], [5.056, 5.547, 2.676], [10.579, 6.659, 2.008], [5.598, 2.255, 6.351], [6.09, 9.368, 1.841], [0.869, 10.754, 5.089], [9.062, 9.845, 3.452], [2.391, 0.609, 8.494], [8.326, 8.832, 8.857], [9.746, 5.517, 6.222], [5.22, 2.467, 1.925], [2.928, 3.601, 9.247], [7.299, 0.583, 8.358]], "O": [[7.977, 8.183, 7.237], [10.67, 10.683, 3.619], [6.715, 5.384, 3.187], [4.567, 3.508, 9.584], [2.318, 0.414, 4.344], [1.814, 3.709, 10.534], [2.539, 2.353, 7.952], [6.81, 10.707, 1.079], [0.462, 9.393, 6.039], [4.0, 6.663, 6.502], [6.866, 7.909, 2.405], [2.922, 9.831, 2.083], [9.093, 10.005, 10.183], [4.031, 6.59, 3.576], [0.464, 6.243, 6.366], [9.25, 9.333, 1.84], [7.124, 2.14, 5.611], [0.804, 7.813, 2.69], [10.188, 7.341, 0.352], [4.365, 3.948, 2.592], [2.632, 7.256, 0.605], [4.693, 3.721, 6.447], [5.368, 10.289, 3.242], [6.293, 3.12, 0.712], [9.084, 6.224, 2.751], [6.394, 10.258, 5.814], [9.212, 5.493, 7.935], [8.564, 8.522, 4.494], [9.89, 3.847, 5.755], [6.288, 7.48, 5.102], [2.98, 0.588, 10.08], [5.014, 8.814, 0.536], [0.565, 5.179, 1.549], [7.237, 4.077, 9.001], [1.031, 9.646, 0.427], [9.571, 4.817, 10.37], [10.039, 2.678, 8.473], [1.934, 3.511, 5.198], [8.32, 5.938, 5.336], [4.952, 8.982, 7.534], [0.651, 5.968, 9.332], [8.072, 7.259, 9.668], [2.556, 4.789, 7.883], [8.776, 0.311, 7.488], [6.872, 9.874, 8.952], [0.226, 1.328, 6.034], [5.132, 5.975, 0.933], [10.211, 8.284, 8.624], [0.668, 0.027, 8.379], [9.242, 1.361, 1.363], [4.44, 6.88, 9.275], [10.688, 2.611, 3.5], [5.863, 1.615, 8.03], [7.542, 1.528, 9.858], [8.09, 0.33, 3.856], [4.68, 1.022, 5.465], [2.038, 7.902, 8.002], [6.18, 2.05, 3.278], [3.811, 1.499, 1.657], [1.22, 1.366, 1.51], [3.853, 9.126, 4.998], [3.001, 10.58, 7.178]], "Sr": [[6.651, 6.028, 7.446], [2.053, 3.386, 2.487], [8.219, 3.352, 3.795], [7.567, 5.805, 0.73]]}}, "structure_relaxed_by_dft": {"cubic_cell_side_angstrom": 10.835, "positions_angstrom": {"Al": [[7.645, 6.891, 3.817], [2.948, 3.643, 6.533], [6.424, 0.634, 4.38], [6.219, 2.871, 9.778], [4.571, 10.202, 6.293], [0.484, 4.819, 10.678], [10.254, 1.189, 7.663], [9.777, 6.608, 9.438], [1.419, 6.174, 7.8], [8.972, 3.944, 8.9], [0.646, 9.097, 7.731], [8.204, 0.474, 0.322], [2.484, 0.352, 0.925], [3.616, 10.293, 3.62], [7.301, 8.771, 5.775], [1.888, 8.51, 1.519], [10.585, 1.267, 2.364], [10.216, 9.149, 0.392], [4.498, 7.478, 4.966], [0.313, 2.89, 5.144]], "Ge": [[4.27, 7.275, 0.133], [3.821, 7.751, 7.832], [5.036, 5.53, 2.656], [10.557, 6.641, 2.014], [5.589, 2.263, 6.335], [6.081, 9.357, 1.827], [0.885, 10.744, 5.086], [9.057, 9.822, 3.451], [2.399, 0.611, 8.475], [8.309, 8.811, 8.847], [9.711, 5.525, 6.217], [5.213, 2.44, 1.922], [2.931, 3.602, 9.24], [7.274, 0.564, 8.324]], "O": [[7.961, 8.157, 7.226], [10.659, 10.669, 3.617], [6.695, 5.375, 3.181], [4.57, 3.503, 9.578], [2.32, 0.447, 4.322], [1.815, 3.693, 10.53], [2.536, 2.36, 7.934], [6.786, 10.708, 1.063], [0.47, 9.372, 6.024], [3.981, 6.654, 6.465], [6.863, 7.897, 2.388], [2.926, 9.799, 2.089], [9.079, 9.997, 10.169], [4.019, 6.607, 3.534], [0.445, 6.259, 6.372], [9.253, 9.329, 1.834], [7.129, 2.145, 5.614], [0.806, 7.794, 2.702], [10.171, 7.332, 0.355], [4.347, 3.929, 2.573], [2.624, 7.228, 0.599], [4.685, 3.733, 6.435], [5.375, 10.271, 3.241], [6.295, 3.097, 0.712], [9.059, 6.203, 2.758], [6.4, 10.25, 5.821], [9.187, 5.489, 7.936], [8.549, 8.498, 4.489], [9.862, 3.854, 5.746], [6.266, 7.485, 5.076], [2.987, 0.588, 10.065], [5.007, 8.8, 0.515], [0.563, 5.158, 1.56], [7.225, 4.063, 8.976], [1.048, 9.625, 0.433], [9.554, 4.8, 10.361], [10.04, 2.679, 8.46], [1.92, 3.528, 5.193], [8.277, 5.935, 5.335], [4.955, 8.963, 7.51], [0.648, 5.95, 9.327], [8.047, 7.236, 9.666], [2.558, 4.798, 7.878], [8.768, 0.297, 7.467], [6.846, 9.846, 8.95], [0.232, 1.331, 6.035], [5.131, 5.95, 0.91], [10.189, 8.266, 8.618], [0.672, 0.019, 8.363], [9.215, 1.382, 1.362], [4.434, 6.854, 9.241], [10.663, 2.599, 3.506], [5.834, 1.602, 8.012], [7.534, 1.522, 9.822], [8.081, 0.325, 3.856], [4.685, 1.022, 5.433], [2.028, 7.896, 7.999], [6.174, 2.048, 3.283], [3.805, 1.454, 1.685], [1.211, 1.354, 1.503], [3.846, 9.131, 4.979], [3.01, 10.574, 7.151]], "Sr": [[6.615, 6.016, 7.466], [2.046, 3.361, 2.502], [8.208, 3.349, 3.769], [7.561, 5.777, 0.73]]}}, "run_times": ["melt and quench on the learned potential PET-MAD-S 1.6 (with VASP's single points, to correct its pressure), 6 runs (97 to 100 atoms): 6,715 to 7,736 s each on 4 vCPUs (AMD EPYC).", "r²SCAN+rVV10 relaxation in VASP, 6 runs (97 to 100 atoms): 459 to 1,568 s each on 16 vCPUs (AMD EPYC, Intel Xeon).", "r²SCAN response to a field in VASP, 4 runs (97 to 100 atoms): 1,707 to 2,462 s each on 16 vCPUs (AMD EPYC).", "r²SCAN+rVV10 force constants in VASP, 4 runs (97 to 100 atoms): 909 to 1,695 s each on 16 vCPUs (AMD EPYC, Intel Xeon).", "r²SCAN+rVV10 elastic constants in VASP, 6 runs (97 to 100 atoms): 1,311 to 2,015 s each on 16 vCPUs (AMD EPYC, Intel Xeon).", "HSE06 levels in VASP, 4 runs (97 to 100 atoms): 178 to 300 s each on 16 vCPUs (AMD EPYC, Intel Xeon).", "r²SCAN optical spectrum in VASP, 4 runs (97 to 100 atoms): 587 to 2,259 s each on 16 vCPUs (AMD EPYC)."]}